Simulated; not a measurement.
{"film": "CoSi2", "face": "CoSi₂(110)", "precursor": "Co(CO)3(NO)", "co_reactants": ["SiH3N(CH3)2"], "about": "A calculated cycle of thermal atomic layer deposition (ALD), in growth on one face of the film itself, so it says nothing of nucleation on another material. Its values are calculated, and use a measurement only where they say so. The precursor and the process may never have been tried, and volatility wasn't calculated. * marks an adsorbed species, (g) a gas and (s) a solid. Formulas show which atoms are joined, and no multiple bonds.", "caveat": "In rev-vdW-DF2's tests of this slab with Cl, CO and an adatom, a finer k-mesh than the energies' moved an energy of adsorption by up to 0.03 eV (1.8%), a wider cell (where the site was the same) by 0.02 eV (1.3%), and more held layers by 0.03 eV (1.8%), where the percentages are of those energies' mean size.", "series": ["Thermal ALD on CoSi₂(110) with SiH3N(CH3)2, in which the metal's precursor changes", "Thermal ALD on CoSi₂(110) from Co(CO)3(NO), in which the co-reactant changes", "Thermal ALD from Co(CO)3(NO) and SiH3N(CH3)2, in which the film or its face changes"], "conditions": "Co(CO)3(NO) at 10 Pa for 2 s, then SiH3N(CH3)2 at 100 Pa for 10 s, each followed by 5 s in vacuum.", "method": {"slab": "The slab was cut from the crystal at rev-vdW-DF2's lattice (a = 5.349 Å), and is 7.6 Å thick, with its lowest 60% of atoms held and Co and Si outermost. In rev-vdW-DF2 its surface energy is 16% above that of the lowest face that was tried, (111), at chemical potentials midway between those of the film's equilibria with its two neighbouring solids.", "dft": "Plane-wave PAW DFT in our DFT code. Each adsorbed fragment and each step was calculated alone on a slab about 11 to 14 Å wide. Learned potentials proposed poses and paths, and rev-vdW-DF2 gave the structures and the adsorbates' harmonic vibrations. r²SCAN+rVV10, optB88-vdW and RPBE are single points on those. optB88-vdW is close kin to rev-vdW-DF2, so their agreement shows little. RPBE has no dispersion, and can leave a molecule unbound on those structures, which acts as a false barrier to its landing, so its kinetics means little for bulky precursors.", "network": "The steps were listed by rule: the loss of each ligand, the scissions of small fragments, chosen transfers of H and of ligands, and the ways to volatile products. A step outside that list may be faster. A metal complex or silane that any of our cycles doses is taken only in the pose in which it lands, even where a step makes it on the face. Some have a form that is lower by 0.2 to about 2 eV, so such a step can be far too slow. A larger ligand breaks down only by the one or two routes that a rough search with the learned potential PET-MAD found easiest, and takes H in one order. That choice matters: for one Ru precursor, adding other cycles' carbon fragments cut the growth 7 to 600 times, and the precursor's own deposition thousands of times.", "rates": "Harmonic transition-state theory, on the adsorbates' own modes less a saddle's lowest, with those under 50 cm⁻¹ raised to that, and ideal gases with their full entropy. There's no tunnelling, and equivalent paths count once. Diffusion and a molecule's landing in its adsorbed state are assumed to have no barrier. An atom joins or leaves a solid, with no barrier, as a bare adatom. On a flat face a lone one usually lies well above the solid, so the last ligand may leave more easily at a real step or island. A metal atom can also do so with one of the face's O, as at a kink, and in a further run with one halogen. Either can give etching, which may or may not be real. Where DFT's layers of a compound film's own elements, or of Al or Zn, gather into islands, atoms also pass straight between those and the solids, which can speed etching as well as growth, though a step's values are a lone adatom's. Other atoms first have to leave theirs.", "simulation": "Our own mean-field rate equations, with 15 sites a nm² and nothing fitted to measurements, ran from the clean face for up to 100 cycles. Residues can go on building up for thousands, so even a growth that isn't marked as still changing may later fall, or stop. By-products never return, one with a metal, Si or B but no C or H leaves no faster than its vapour pressure in that functional allows (where it isn't also a reactant, and the calculated solids and 100 Pa of O2 can make it up; RPBE's is often many powers of ten above the others', and can give false etching), and the face keeps its structure. In a cycle, residues stay on top and block the face, and a solid that their chemical potentials favour is only noted. The precursor was also run by itself, on the steps that all its cycles on this face share, and once more with its metal's carbides, nitrides, oxides and phosphides free to grow and one atomic layer of the film within reach. Any carbon of its own can also become graphite, with no barrier, in a third such run, and in no other. In those three its own O, and its N except on a nitride, are crowded as its other fragments are. No other solid has a surface of its own, so the model can miss the growth of an oxide that ends a real window. The cycles ended sooner only where they repeated exactly, or were very slow to integrate. Any others are marked as still changing if their deposit varied by over 5% plus 0.005 atoms a nm² in the last 30, unless they swing. A swing's mean can depend on the time steps. The metal and each calculated compound of the film's two elements can grow, with no barrier to nucleation or to mixing, though a bare metal atom reaches a compound only through its pure solid, and one atomic layer of the earlier film can react in each cycle, or in the whole of a reactant's run by itself. Many windows rest on that depth. Si or B that nothing takes up stays adsorbed, so its dose limits itself by assumption. Bare foreign adatoms that are under 1e-20 a site name no solid, unless the face also holds islands of them, or bare carbon chains.", "crowding": "A fragment's binding weakens as in DFT's layers of it, or of one with the same two or more atoms other than H, and steeply beyond the densest, which a small cell can make too sharp for a large ligand. Any other, and NH3, is raised by the layer's spreading pressure times its van der Waals footprint, and if it's volatile by at most its binding. Any attraction in DFT's layers is left out, unless single atoms gather into islands. A gas with a calculated vapour pressure counts as volatile above 1e-4 Pa, a sharp switch that can itself start or stop the growth. Only this cycle's own layers lend their curves, so another cycle on this face may crowd the same fragment differently. A molecule that may lie on top of the layer takes almost no room, so one that evaporates slowly can pile up past a layer. A metal complex's saddle is raised as its reactants are, and any other by the mean of its two sides. There are no hydrogen bonds between unlike species, so NH3 and H2O are hindered too much. In 5678 of our rev-vdW-DF2 calculations of a fragment or a saddle in a layer of another, made after this rule was chosen, the mean rise was 0.52 eV, and 0.80 eV by this rule, whose mean error was 0.50 eV (77% of the rises' mean size). 40% of those layers were of O, CO, Cl or F, and 75% on pure metals. A full layer can jam, since a step's products need their whole size in it, which can give a false lack of growth. Growth can be very sensitive to those sizes: making one residue 7% smaller cut one cycle's a hundredfold, and giving fragments that differ only in H their own sizes, in place of one, moved some onsets by over 200 K, in several functionals alike. The model also assumes that H crowds only H, that bare metal atoms crowd only each other, that a co-reactant's own O, N, halogen, Si, B, Al or Zn species crowd only each other (but for O beside a halide or oxide precursor), and that all the rest crowd each other. In DFT's layers those groups do crowd each other. The assumption stands in for a real layer's defects and for reactions on top of it, so the groups' amounts can add up to more than a real face holds. One further run has a single group. Where a layer was calculated in two cells, and its lone fragment binds more strongly in the wider one than in the narrower, that gain is left out, as is any smaller repulsion."}, "checks_against_measurements": ["This model missed our pass mark against published processes (70% of each outcome right, and temperatures within 50 K, better than guessing their median and 75% in order). So did an earlier version, whose cases guided its changes. It ran at its own doses, on flat faces, and is fitted to no case, but wasn't built blind to any. Growth counted, self-limited or not, at any temperature that the paper tried, unless one foreign solid stayed favoured. The figures are rev-vdW-DF2's. Its new cases are too few for a pass. Of 6 processes that grew the metal, it grew it in 3, but all of those are just old cases with one more dose. In 6 that grew an oxide or a nitride, it grew no metal, but nothing else either. For 7 precursors, its temperatures of decomposition were a mean 219 K from the published ones (42% of the absolute temperature; +162 K with its sign), or 120 K (23%; +40 K) if their carbon can become graphite, against 85 K for guessing their median. Many of the published ones are only upper bounds, and one is disputed. On the old cases, which are no test of the changes, it grew the metal in 19 of the 24 that did (RPBE in 4, and rev-vdW-DF2 in 2 if every adsorbate crowds every other), and wrongly in 3 of the 11 that didn't. It was off by 78 K (16%; +58 K) in 18 lowest reported temperatures of growth, against 47 K for guessing, and by 267 K (50%; +255 K) in 8 of decomposition, or 126 K (24%; +37 K) with graphite, against 86 K. Temperatures outside 50 to 650 °C count as those ends, and without graphite 9 of the 15 precursors didn't decompose below 650 °C. Most of the processes that grew the metal burn the ligands of Ru, Rh or Ir, and none confirms the model's growth from a chloride, or of a silicide or an aluminide.", "The model also missed our pass mark on published processes for Co, Cu, Ni, Pt, W and four nitrides, with no silicide or aluminide among them. They were listed beforehand, but the model was then changed after runs on closely related cycles, and a few weren't calculated. In rev-vdW-DF2 it grew the metal in 13 of 15 that did (7 if every adsorbate crowds every other, and 4 in RPBE), though two of those were only a Cu precursor's own decomposition. The count stayed at 13 until more of nitrogen's steps were added, which made it 14, but that came after these results had been seen, so the gain is no test. It grew the metal in just 2 of 12 more that had been set aside as poorer tests. It grew a conducting nitride in 2 of 10 that did, and only from 450 °C. Of 28 that gave an oxide, another nitride or nothing, it wrongly grew the conductor in 11 (4 with that crowding), and nothing in 14. With O₂ or O₃ as the only co-reactant, all 12 processes of Co, Cu, Ni and W really gave oxides, but it gave the metal in 7. It was off by a mean 122 K (23% of the absolute temperature; +89 K with its sign) in 11 lowest reported temperatures of growth, most of all on the nitrides, against 79 K for guessing their median. In 11 temperatures of decomposition, many only bounds and none on Cu or Ni, it was off by 264 K (51%; +264 K), or 135 K (26%; +84 K) with graphite, against 66 K. Those figures count as 650 °C the 2 that didn't grow below that, and the 7 that didn't decompose (1 with graphite).", "Against the tabulated enthalpies of 26 whole reactions of 12 precursors (halides, carbonyls and RuO₄), for each molecule of precursor, the mean absolute error was 1.57 eV (47% of the mean size) in rev-vdW-DF2, 1.59 (47%) in r²SCAN+rVV10, 1.94 (57%) in optB88-vdW and 1.76 (52%) in RPBE. Every one was too far uphill in every method, so the methods' spread doesn't show this error. VASP repeated three of them in all but RPBE, and was a further 0.05 to 0.36 eV uphill (2% to 13% of the error). In rev-vdW-DF2, 93 differences between them of over 0.3 eV (5.1 on average) were 15% off, and 95% had the right sign. So rev-vdW-DF2 missed our pass mark (0.5 eV and 15%). For 3 that burn two precursors' ligands, the mean absolute error was 5.53 eV (8.9% of the mean size) in rev-vdW-DF2, 4.46 (7.1%) in r²SCAN+rVV10, 5.67 (9.1%) in optB88-vdW and 4.88 (7.8%) in RPBE. So rev-vdW-DF2 missed our pass mark (the same).", "Against 15 barriers of small molecules on Ru, Rh, Ir and NiAl, derived from measurements (three are those of functionals that match molecular beams, one of them RPBE), the mean absolute error was 0.41 eV (46% of the mean size) in rev-vdW-DF2, 0.50 (55%) in r²SCAN+rVV10, 0.35 (39%) in optB88-vdW and 0.16 (18%) in RPBE. On average rev-vdW-DF2 put the 7 from the gas 0.56 eV (77%) too low, the 5 splittings on the surface 0.29 eV (31%) too low and the 3 recombinations 0.28 eV (22%) too high. In rev-vdW-DF2, 29 differences between them of over 0.2 eV (0.87 on average) were 58% off, and 86% had the right sign. So rev-vdW-DF2 missed our pass mark (0.2 eV and 25%, with differences under 50% off and 85% right in sign). RPBE met it. Trends between faces are barely tested. No measured case had a halogen, a precursor or a large ligand, or was on Mo or a silicide.", "Against 9 binding energies of H, O and small molecules on Ru, Rh and Ir, derived from measurements, the mean absolute error was 0.33 eV (29% of the mean size) in rev-vdW-DF2, 0.49 (43%) in r²SCAN+rVV10, 0.33 (29%) in optB88-vdW and 0.29 (25%) in RPBE. In rev-vdW-DF2, all of them were too strong. RPBE's error is mostly that of NH₃ and two alkanes, which it binds too weakly or not at all. In rev-vdW-DF2, 7 differences between them of over 0.2 eV (0.61 on average) were 25% off, and 100% had the right sign. So rev-vdW-DF2 missed our pass mark (0.2 eV and 25%, with differences under 50% off and 85% right in sign). Trends between faces are barely tested. No measured case had a halogen, a precursor or a large ligand, or was on Mo or a compound."], "this_network": {"fragments": 70, "steps": {"with a saddle": 114, "with no saddle on their lowest proposed path": 1, "dropped, since a fragment of theirs falls apart by itself": 1}, "layers": 20}, "how_steps_are_given": "Each functional's list is the reaction energy and the barrier (electronic, in eV), and log10 of the rate constant per second at 200, 300 and 400 °C. All are for the bare face, and count from reactants that lie apart, so crowding changes them. A rate is the constant times each reactant's coverage, and a landing's is for one site at its dose's pressure. The bonds and the prefactor are rev-vdW-DF2's, and the prefactor goes with the electronic barrier at 300 °C. The lists of fastest steps rank only scissions, chosen transfers and desorption, and not additions or most other reverse steps, which may be faster.", "cycle": {"simulation": "rev-vdW-DF2's at 400 °C", "outcome": "no growth of CoSi2, with solid Si3N4 favoured", "route": "A closed route for one unit of film, which doesn't run at any useful rate. It's pieced together from the commonest steps in any of that simulation's cycles, with a preference for taking up a co-reactant and for ordinary by-products.", "net": {"reaction": "Co(CO)3(NO)(g) + 2 SiH3N(CH3)2(g) → CoSi2(s) + 2 CH3NCH2(g) + 3 CO(g) + 4 H2(g) + NO(g)", "electronic energy, and free energy at 200, 300 and 400 °C with each gas at 1 bar, in eV": {"rev-vdW-DF2": [5.04, 0.13, -0.75, -1.64], "r²SCAN+rVV10": [5.26, 0.35, -0.53, -1.41], "optB88-vdW": [5.23, 0.32, -1.45], "RPBE": [4.65, -0.27, -1.15, -2.03]}, "by_other_methods": {"about": "Enthalpy at 298 K, partly from measurement. The gases and the solid's free atoms are in each method, in Gaussians, with rev-vdW-DF2's vibrations. The atoms condense by their elements' measured enthalpies of sublimation (CRC Handbook, 2000), and a compound forms from its elements in rev-vdW-DF2. It has no spin–orbit coupling, whose lowering of a heavy atom would put deposition further downhill. No rate or simulation uses it. Against the tabulated enthalpies of 12 reductions of gaseous halides and oxides by H₂, the mean absolute error was 0.46 eV (20% of the mean size) in ωB97M-V, 0.55 (23%) in ωB97M(2) and 0.35 (15%) in CCSD(T). So ωB97M-V missed our pass mark (0.5 eV and 15%). On the 26 reactions by which the slabs' methods were checked, the mean absolute error was 0.72 eV (21% of the mean size) in ωB97M-V, 0.85 (25%) in ωB97M(2) and 0.32 (9.4%) in CCSD(T). On the 3 that burn ligands, the mean absolute error was 1.68 eV (2.7% of the mean size) in ωB97M-V, 1.68 (2.7%) in ωB97M(2) and 0.32 (2.1%) in CCSD(T) (on the 1 that gave a value). No scored case had Rh or Ir. The double hybrid ωB97M(2) can break down on Ni and Co complexes: it gives 4.0 eV for Ni(CO)4 → Ni + 4 CO, over twice CCSD(T)'s 1.9. No scored case had Co.", "enthalpy_at_25_°C_eV": {"ωB97M-V": 1.64, "ωB97M(2)": 5.33}}}, "doses": [{"dose": "Co(CO)3(NO)", "sum": "Co(CO)3(NO)(g) + 2 Si* → CoSi2(s) + 3 CO(g) + NO(g)", "steps": [{"step": "Co(CO)3(NO)(g) → Co(CO)3(NO)*", "rev-vdW-DF2": [-2.38, 0.0, 3.8, 3.7, 3.7], "r²SCAN+rVV10": [-2.78, 0.0, 3.8, 3.7, 3.7], "optB88-vdW": [-2.38, 0.0, 3.8, 3.7, 3.7], "RPBE": [-0.88, 0.0, 3.8, 3.7, 3.7]}, {"step": "Co(CO)3(NO)* → Co(CO)3* + NO*", "rev-vdW-DF2": [-0.41, 0.0, 12.5, 12.5, 12.5], "r²SCAN+rVV10": [-0.42, 0.04, 12.1, 12.1, 12.2], "optB88-vdW": [-0.39, 0.0, 12.7, 12.6, 12.6], "RPBE": [-0.86, 0.0, 13.0, 13.1, 13.0], "bonds_at_the_saddle": "Co–O 2.60 Å", "log10_prefactor": 12.5}, {"step": "Co(CO)3* → Co(CO)2* + CO*", "rev-vdW-DF2": [-0.3, 0.31, 9.8, 10.4, 10.8], "r²SCAN+rVV10": [-0.3, 0.44, 8.4, 9.2, 9.7], "optB88-vdW": [-0.36, 0.28, 10.1, 10.6, 10.9], "RPBE": [-0.39, 0.3, 9.9, 10.4, 10.8], "bonds_at_the_saddle": "Co–C 2.16 Å", "log10_prefactor": 13.1}, {"step": "Co(CO)2* → Co(CO)* + CO*", "note": "Its lowest proposed path had no saddle. Any further barrier is the height of a pose on that path over the lowest one.", "rev-vdW-DF2": [-1.37, 0.12, 12.2, 12.5, 12.7], "r²SCAN+rVV10": [-1.51, 0.19, 11.4, 11.8, 12.1], "optB88-vdW": [-1.23, 0.22, 11.1, 11.6, 11.9], "RPBE": [-1.32, 0.22, 11.1, 11.6, 12.0], "log10_prefactor": 13.5}, {"step": "Co(CO)* → Co* + CO*", "rev-vdW-DF2": [-0.18, 6.8, 7.8, 8.5], "r²SCAN+rVV10": [-0.1, 0.66, 5.8, 7.0, 7.8], "optB88-vdW": [-0.23, 0.59, 6.5, 7.6, 8.3], "RPBE": [-0.23, 0.62, 6.2, 7.3, 8.1], "bonds_at_the_saddle": "Co–C 2.11 Å", "log10_prefactor": 12.7}, {"step": "CO* → CO(g)", "times": "3", "rev-vdW-DF2": [1.72, 1.72, -1.8, 1.2, 3.3], "r²SCAN+rVV10": [1.85, 1.85, -3.2, 0.1, 2.4], "optB88-vdW": [1.71, 1.71, -1.7, 1.3, 3.4], "RPBE": [1.39, 1.39, 1.7, 4.1, 5.8], "log10_prefactor": 16.3}, {"step": "NO* → NO(g)", "rev-vdW-DF2": [2.17, 2.17, -6.2, -2.4, 0.3], "r²SCAN+rVV10": [2.12, 2.12, -5.7, -2.0, 0.6], "optB88-vdW": [2.15, 2.15, -6.0, -2.2, 0.4], "RPBE": [1.78, 1.78, -2.1, 1.0, 3.2], "log10_prefactor": 16.7}, {"step": "Co* → Co(s)", "reaction_energy_eV": {"rev-vdW-DF2": 1.18, "r²SCAN+rVV10": 1.08, "optB88-vdW": 1.07, "RPBE": 1.26}}, {"step": "1/2 Co(s) + Si* → 1/2 CoSi2(s)", "times": "2", "reaction_energy_eV": {"rev-vdW-DF2": -0.68, "r²SCAN+rVV10": -0.55, "optB88-vdW": -0.61}}]}, {"dose": "SiH3N(CH3)2", "sum": "2 SiH3N(CH3)2(g) → 2 CH3NCH2(g) + 4 H2(g) + 2 Si*", "steps": [{"step": "SiH3N(CH3)2(g) → SiH3N(CH3)2*", "times": "2", "rev-vdW-DF2": [-0.93, 0.0, 5.0, 4.9, 4.9], "r²SCAN+rVV10": [-1.09, 0.0, 5.0, 4.9, 4.9], "optB88-vdW": [-0.97, 0.0, 5.0, 4.9, 4.9], "RPBE": [0.11, 0.11, -2.1, -1.7, -1.3]}, {"step": "SiH3N(CH3)2* → SiH2N(CH3)2* + H*, with no saddle by assumption", "times": "2", "note": "Many starts of SiH3N(CH3)2* fell apart as they relaxed on the learned potential PET-MAD, so the simulation lets it split and rejoin with no saddle, beside any path that has one. DFT didn't test that.", "reaction_energy_eV": {"rev-vdW-DF2": -0.78, "r²SCAN+rVV10": -0.95, "optB88-vdW": -0.68, "RPBE": -0.63}}, {"step": "SiH2N(CH3)2* → SiHN(CH3)2* + H*", "times": "2", "rev-vdW-DF2": [0.04, 0.11, 13.0, 13.1, 13.1], "r²SCAN+rVV10": [-0.06, 0.08, 13.0, 13.1, 13.1], "optB88-vdW": [0.09, 0.15, 13.0, 13.1, 13.1], "RPBE": [-0.33, 0.0, 13.0, 13.1, 13.1], "bonds_at_the_saddle": "Si–H 2.18 Å", "log10_prefactor": 14.0}, {"step": "SiHN(CH3)2* → SiN(CH3)2* + H*", "times": "2", "rev-vdW-DF2": [-0.36, 0.18, 11.6, 11.8, 12.0], "r²SCAN+rVV10": [-0.58, 0.03, 13.0, 13.1, 13.1], "optB88-vdW": [-0.2, 0.25, 10.8, 11.2, 11.5], "RPBE": [-0.34, 0.08, 12.7, 12.8, 12.8], "bonds_at_the_saddle": "Si–H 2.28 Å", "log10_prefactor": 13.5}, {"step": "SiN(CH3)2* → N(CH3)2* + Si*", "times": "2", "rev-vdW-DF2": [0.08, 1.02, 0.7, 2.6, 3.9], "r²SCAN+rVV10": [0.09, 1.17, -0.9, 1.3, 2.8], "optB88-vdW": [-0.02, 0.94, 1.5, 3.3, 4.5], "RPBE": [0.49, 1.4, -3.3, -0.7, 1.1], "bonds_at_the_saddle": "N–Si 2.41 Å", "log10_prefactor": 11.6}, {"step": "N(CH3)2* → CH3NCH2* + H*", "times": "2", "rev-vdW-DF2": [0.29, 1.18, 1.3, 3.3, 4.7], "r²SCAN+rVV10": [0.25, 1.14, 1.8, 3.7, 5.0], "optB88-vdW": [0.23, 1.27, 0.3, 2.5, 4.0], "RPBE": [0.12, 1.19, 1.3, 3.2, 4.6], "bonds_at_the_saddle": "C–H 1.58 Å", "log10_prefactor": 13.7}, {"step": "CH3NCH2* → CH3NCH2(g)", "times": "2", "rev-vdW-DF2": [1.89, 1.89, -1.8, 1.5, 3.9], "r²SCAN+rVV10": [2.09, 2.09, -3.9, -0.2, 2.4], "optB88-vdW": [1.98, 1.98, -2.7, 0.8, 3.2], "RPBE": [1.13, 1.13, 6.4, 8.3, 9.6], "log10_prefactor": 18.2}, {"step": "2 H* → H2*", "times": "4", "rev-vdW-DF2": [0.13, 0.34, 10.7, 11.4, 11.8], "r²SCAN+rVV10": [0.29, 0.49, 9.2, 10.1, 10.7], "optB88-vdW": [0.09, 0.34, 10.7, 11.4, 11.8], "RPBE": [0.07, 0.31, 11.1, 11.7, 12.1], "bonds_at_the_saddle": "H–H 1.38 Å", "log10_prefactor": 14.4}, {"step": "H2* → H2(g)", "times": "4", "rev-vdW-DF2": [0.39, 0.39, 11.3, 11.8, 12.2], "r²SCAN+rVV10": [0.52, 0.52, 9.9, 10.7, 11.2], "optB88-vdW": [0.36, 0.36, 11.6, 12.1, 12.4], "RPBE": [0.22, 0.22, 13.0, 13.1, 13.1], "log10_prefactor": 15.3}]}]}, "competing_reactions": {"fastest_steps_of_each_reactant_and_ligand": {"Co(CO)3(NO)*": [{"step": "Co(CO)3(NO)* → Co(CO)3* + NO*", "values": "as above"}, {"step": "Co(CO)3(NO)* → Co(CO)2(NO)* + CO*", "rev-vdW-DF2": [-0.66, 7.1, 8.2, 8.9], "r²SCAN+rVV10": [-0.7, 0.54, 7.4, 8.4, 9.1], "optB88-vdW": [-0.73, 0.55, 7.3, 8.3, 9.0], "RPBE": [-0.7, 0.67, 6.0, 7.3, 8.2], "bonds_at_the_saddle": "Co–C 2.63 Å", "log10_prefactor": 13.1}, {"step": "Co(CO)3(NO)* → Co(CO)3(NO)(g)", "rev-vdW-DF2": [2.38, 2.38, -6.1, -1.7, 1.3], "r²SCAN+rVV10": [2.78, 2.78, -10.4, -5.3, -1.7], "optB88-vdW": [2.38, 2.38, -6.0, -1.7, 1.3], "RPBE": [0.88, 0.88, 9.9, 11.5, 12.5], "log10_prefactor": 19.2}], "SiH3N(CH3)2*": [{"step": "SiH3N(CH3)2* → SiH2N(CH3)2* + H*, with no saddle by assumption", "values": "as above"}, {"step": "SiH3N(CH3)2* → SiH2N(CH3)2* + H*", "note": "Its top is the highest of several saddles.", "rev-vdW-DF2": [-0.78, 0.11, 11.1, 11.3, 11.4], "r²SCAN+rVV10": [-0.95, 0.19, 10.2, 10.5, 10.8], "optB88-vdW": [-0.68, 0.08, 11.4, 11.5, 11.6], "RPBE": [-0.63, 0.07, 11.6, 11.7, 11.7], "bonds_at_the_saddle": "Si–H 1.52 Å", "log10_prefactor": 12.3}, {"step": "SiH3N(CH3)2* → SiH3N(CH3)2(g)", "rev-vdW-DF2": [0.93, 0.93, 9.0, 10.5, 11.5], "r²SCAN+rVV10": [1.09, 1.09, 7.3, 9.1, 10.3], "optB88-vdW": [0.97, 0.97, 8.5, 10.1, 11.2], "RPBE": [-0.11, 0.0, 13.0, 13.1, 13.1], "log10_prefactor": 18.7}], "CO*": [{"step": "CO* → CO(g)", "values": "as above"}, {"step": "CO* → C* + O*", "rev-vdW-DF2": [-0.12, 2.06, -9.5, -5.8, -3.2], "r²SCAN+rVV10": [-0.36, 2.14, -10.3, -6.5, -3.8], "optB88-vdW": [-0.15, 2.07, -9.5, -5.8, -3.2], "RPBE": [0.16, 2.39, -13.0, -8.6, -5.6], "bonds_at_the_saddle": "C–O 1.78 Å", "log10_prefactor": 12.4}], "NO*": [{"step": "NO* → N* + O*", "rev-vdW-DF2": [-2.87, 0.26, 9.7, 10.0, 10.3], "r²SCAN+rVV10": [-3.23, 0.23, 10.0, 10.3, 10.6], "optB88-vdW": [-3.03, 0.07, 11.6, 11.7, 11.7], "RPBE": [-2.36, 0.64, 5.6, 6.7, 7.5], "bonds_at_the_saddle": "N–O 1.80 Å", "log10_prefactor": 12.3}, {"step": "NO* → NO(g)", "values": "as above"}]}, "the_precursor_alone": {"about": "One dose and purge of the precursor on the clean face at 400 °C, in rev-vdW-DF2's simulation.", "gases_given_off_less_taken_up_per_nm2": {"CO(g)": 22, "Co(CO)3(NO)(g)": -7.4, "N2(g)": 0.1}, "left_on_each_nm2": {"O*": 7.4, "N*": 7.2, "Co*": 4.5, "Si*": 2.0}, "one_of_its_routes": "Co(CO)3(NO)(g) → Co* + 3 CO(g) + N* + O*", "steps": [{"step": "Co(CO)3(NO)(g) → Co(CO)3(NO)*", "values": "as above"}, {"step": "Co(CO)3(NO)* → Co(CO)3* + NO*", "values": "as above"}, {"step": "Co(CO)3* → Co(CO)2* + CO*", "values": "as above"}, {"step": "Co(CO)2* → Co(CO)* + CO*", "values": "as above"}, {"step": "Co(CO)* → Co* + CO*", "values": "as above"}, {"step": "NO* → N* + O*", "values": "as above"}, {"step": "CO* → CO(g)", "times": "3", "values": "as above"}]}, "by_thermodynamics": {"about": "Each reactant's most favourable overall reaction by itself or with the film, whatever its rate, among the calculated solids and this network's gases, by rev-vdW-DF2's free energy at 300 °C.", "Co(CO)3(NO)": {"reaction": "27/4 CoSi2(s) + Co(CO)3(NO)(g) → 1/4 Si3N4(s) + 31/4 CoSi(s) + 2 SiO2(s) + 3 SiC(s)", "electronic energy, and free energy at 200, 300 and 400 °C with each gas at 1 bar, in eV": {"rev-vdW-DF2": [-16.1, -14.15, -13.77, -13.37], "r²SCAN+rVV10": [-17.57, -15.63, -15.24, -14.85], "optB88-vdW": [-16.54, -14.6, -14.22, -13.82], "RPBE": [-12.98, -11.04, -10.65, -10.26]}, "agreement": "The functionals agree on the sign at 300 °C, where they differ by up to 4.59 eV, or 34% of its mean size."}, "SiH3N(CH3)2": {"reaction": "7/4 CoSi2(s) + SiH3N(CH3)2(g) → 1/4 Si3N4(s) + 7/4 CoSi(s) + 2 SiC(s) + 9/2 H2(g)", "electronic energy, and free energy at 200, 300 and 400 °C with each gas at 1 bar, in eV": {"rev-vdW-DF2": [-1.85, -4.07, -4.39, -4.71], "r²SCAN+rVV10": [-1.9, -4.12, -4.44, -4.76], "optB88-vdW": [-1.97, -4.19, -4.51, -4.83], "RPBE": [-0.74, -2.96, -3.28, -3.61]}, "agreement": "The functionals agree on the sign at 300 °C, where they differ by up to 1.23 eV, or 30% of its mean size."}}, "decomposition_in_the_gas": {"method": "Single points in Gaussian bases in our DFT code, on PBE0-D3(BJ) structures, for the single steps that a search with the learned potential OrbMol-v2 found likeliest. Saddles have transition-state theory's rates, and bonds that break without one a ceiling, from rejoining at every collision. The rates are for 10 Pa of the vapour in 100 Pa of N2, and are forward ones alone, so less is lost where the products rejoin. Surfaces, chains and routes of several steps aren't counted, and can be far faster. Against 5 measured rates of silanes' and aluminium alkyls' eliminations at high pressure, the rates were off by a mean factor of 18.1 in ωB97M-V, 19.8 in PBE0-D3(BJ) and 86.0 in r²SCAN-D4. As free-energy barriers, in ωB97M-V, 8 differences between them of over 0.2 eV (0.68 on average) were 29% off, and 100% had the right sign. So ωB97M-V missed our pass mark (tenfold, with differences under 50% off and 85% right in sign). No transition metal's rate was checked, nor the slowing at low pressure. These rates aren't in the simulation.", "Co(CO)3(NO)": {"fastest_at_400_°C": "Co(CO)3(NO) → Co(CO)2(NO) + CO", "doubts": ["Some of these results are doubtful; see the notes after them."], "log10 of a ceiling on the calculated channels' forward rate per second at 200, 300 and 400 °C": {"ωB97M-V": [3.1, 4.5, 5.4], "PBE0-D3(BJ)": [1.3, 3.2, 4.4], "r²SCAN-D4": [-2.5, 0.6, 2.5], "ωB97M(2)": [-10.8, -5.6, -2.1]}, "notes_on_the_results": {"doubts": ["The energy of Co(CO)3(NO) → Co(CO)2(NO) + CO by ωB97M(2) lies 78 kJ/mol outside the other functionals' 125 to 198 (all electronic). Either side may be wrong.", "CCSD(T)'s energy of Co(CO)3(NO) → Co(CO)2(NO) + CO isn't given, as its restricted orbitals can't hold opposed spins."]}}, "SiH3N(CH3)2": {"fastest_at_400_°C": "SiH3N(CH3)2 → SiHN(CH3)2 + H2", "log10 of the calculated channels' forward rate per second at 200, 300 and 400 °C": {"ωB97M-V": [-14.8, -9.8, -6.3], "PBE0-D3(BJ)": [-13.4, -8.7, -5.3], "r²SCAN-D4": [-12.9, -8.3, -4.9], "ωB97M(2)": [-15.8, -10.6, -7.0], "CCSD(T)": [-15.0, -10.0, -6.5]}}}}, "simulated_growth": {"about": "Simulated every 25 °C. Growth is the metal's atoms a nm² in the last cycle, and counts from 0.15. It's unlimited, as in chemical vapour deposition, if it's over 30 or if a dose of the precursor by itself still deposits over a quarter as much after 200 to 1,900 s of it, on the shared steps, which lack any traps or routes that this cycle's add. That deposit may then still be changing, by tenfold or more. What one reactant deposits otherwise is named at about that share, and etching is a net loss of the metal. Such rates assume an endless supply of gas. Self-limited growth needn't be saturated, since the cycle may clear the residues that stop a reactant by itself. A window is where growth is self-limited, the metal's share of the deposit is within 9 at.% of the film's, the precursor doesn't go on depositing with its residues, and no foreign solid is named. One is named only if it's favoured at the end of every dose (in unlimited growth, of the precursor's), among the elements and the incomplete set of compounds, nearly all binary, that were calculated. The face also has to hold over one atom a nm² of each of its foreign elements, even if only in whole ligands, so a solid may be favoured within a window too. Of several, the one that gains most for each of its atoms is named, though another may be more stable. All four functionals put every checked deposition from a halide, a carbonyl or RuO4 too far uphill, by about half of its enthalpy's mean size, so a lack of growth, or etching, may be false even where they agree.", "doubt": "The precursor's carbon has no sink in the model's main runs, so any that stays shuts the face, and limits the growth by assumption. A lack of deposition by the precursor alone, or a window's upper end, is therefore no sign that it's stable. In the other limit, if its carbon can also become graphite with no barrier, which may be too easy, the precursor alone still stops up to 650 °C in rev-vdW-DF2. Other residues, or fragments that don't reach bare C, can still shut the face, so that is no sign of stability either. Near or below the simulated amounts of N* and O*, DFT's layers rebuild the face or react, so their saturation is unsure, and a real face may go on reacting.", "rev-vdW-DF2": {"outcomes": {"50 to 400 °C": "no growth of CoSi2, with solid Si3N4 favoured", "425 to 650 °C": "no growth of CoSi2, with solid SiO2 favoured"}, "°C": [100, 150, 200, 250, 300, 350, 400], "Co in a cycle": [0, 0, 0, 0, 0, 0, 0], "Si in a cycle": [0, 0, 0, 0, 0.06, 0, 0], "Co from the precursor alone, with no sink for its carbon": [0, 0, 0, 0, 0, 0.0084, 0.02], "Co from the precursor alone, if its residues can form solids, and its carbon graphite, with no barrier": [0, 0, 0, 0, 0, 0.0084, 0.02], "still_changing_in_the_last_cycle": "125 to 150 and 300 to 325 °C", "earlier_cycles_that_did_grow_where_the_last_doesn't,_if_ten_or_more": {"350 °C": 15, "375 °C": 12, "400 °C": 11}, "C left in broken ligands by its first dose": [0, 0, 0, 0, 0, 0, 0], "at_400_°C_where_the_cycles_give_no_growth": {"left_on_each_nm2": {"O*": 17, "Si*": 13, "N*": 1.4}, "most_limiting_step": "None was confirmed. Making 2 N* → N2* ten times faster both ways raises the growth a few cycles later from 2.5e-05 to 0.00018, the most of 21 tried that pile up no residue, but that gain fades. Over the last 20 of 200 more cycles the mean growth is 2e-06 with that haste, and 2.2e-06 without. No other step was followed so long."}}, "r²SCAN+rVV10": {"outcomes": {"50 to 500 °C": "no growth of CoSi2, with solid Si3N4 favoured", "525 to 650 °C": "no growth of CoSi2, with solid SiO2 favoured"}, "°C": [100, 150, 200, 250, 300, 350, 400], "Co in a cycle": [0.011, 0, 0, 0, 0, 0, 0.061], "Si in a cycle": [0, 0, 0, 0, 0, 0.008, 0.12], "Co from the precursor alone, with no sink for its carbon": [0, 0, 0, 0, 0, 0, 0], "Co from the precursor alone, if its residues can form solids, and its carbon graphite, with no barrier": [0, 0, 0, 0, 0, 0, 0], "still_changing_in_the_last_cycle": "125 and 375 to 400 °C", "earlier_cycles_that_did_grow_where_the_last_doesn't,_if_ten_or_more": {"150 °C": 14, "175 °C": 11}, "C left in broken ligands by its first dose": [0, 0, 0, 0, 0, 0, 0], "at_400_°C_where_the_cycles_give_no_growth": {"left_on_each_nm2": {"O*": 17, "N*": 15, "Si*": 0.46, "Co*": 0.39}}}, "optB88-vdW": {"outcomes": {"50 to 425 °C": "no growth of CoSi2, with solid Si3N4 favoured", "450 to 650 °C": "no growth of CoSi2, with solid SiO2 favoured"}, "°C": [100, 150, 200, 250, 300, 350, 400], "Co in a cycle": [0.012, 0, 0, 0, 0, 0.032, 0], "Si in a cycle": [0, 0, 0, 0, 0, 0.064, 0], "Co from the precursor alone, with no sink for its carbon": [0, 0, 0, 0, 0, 0, 0.027], "Co from the precursor alone, if its residues can form solids, and its carbon graphite, with no barrier": [0, 0, 0, 0, 0, 0, 0.027], "still_changing_in_the_last_cycle": "350 °C", "earlier_cycles_that_did_grow_where_the_last_doesn't,_if_ten_or_more": {"375 °C": 17}, "C left in broken ligands by its first dose": [0, 0, 0, 0, 0, 0, 0], "at_400_°C_where_the_cycles_give_no_growth": {"left_on_each_nm2": {"O*": 17, "Si*": 11, "N*": 3.7, "SiN(CH3)2*": 0.089}, "most_limiting_step": "None was confirmed. Making N(CH3)2* → CH3NCH2* + H* ten times faster both ways raises the growth a few cycles later from 9.3e-06 to 1.6e-05, the most of 1 tried that pile up no residue, but that gain fades. Over the last 20 of 200 more cycles the mean growth is 2e-06 with that haste, and 2e-06 without. No other step was followed so long."}}, "RPBE": {"outcomes": {"50 to 425 °C": "no growth of CoSi2, with solid Si3N4 favoured", "450 to 650 °C": "no growth of CoSi2, with solid SiO2 favoured"}, "°C": [100, 150, 200, 250, 300, 350, 400], "Co in a cycle": [0, 0, 0, 0, 0, 0, 0.019], "Si in a cycle": [0, 0, 0, 0, 0, 0.012, 0.045], "Co from the precursor alone, with no sink for its carbon": [0, 0, 0, 0, 0, 0.048, 0.03], "Co from the precursor alone, if its residues can form solids, and its carbon graphite, with no barrier": [0, 0, 0, 0, 0, 0.048, 0.03], "still_changing_in_the_last_cycle": "400 to 450 and 500 °C", "C left in broken ligands by its first dose": [0, 0, 0, 0, 0, 0, 0], "at_400_°C_where_the_cycles_give_no_growth": {"left_on_each_nm2": {"O*": 9.9, "Co*": 4.1, "SiN(CH3)2*": 3.5, "Si*": 1.8}, "most_limiting_step": "None was confirmed. Making SiN(CH3)2* + H* → HN(CH3)2* + Si* ten times faster both ways raises the growth a few cycles later from 0.017 to 0.049, the most of 10 tried that pile up no residue, but that gain fades. Over the last 20 of 200 more cycles the mean growth is 0.0034 with that haste, and 0.0034 without. No other step was followed so long."}}, "rev-vdW-DF2, if every adsorbate crowds every other": {"50 °C": "no growth of CoSi2, with solid C favoured", "75 to 400 °C": "no growth of CoSi2, with solid Si3N4 favoured", "425 to 650 °C": "no growth of CoSi2, with solid SiO2 favoured"}}, "one_simulated_cycle": {"about": "Cycle 100 of rev-vdW-DF2's simulation at 400 °C, on each nm². Only the largest amounts are given.", "doses": [{"dose": "Co(CO)3(NO)", "gases_given_off_less_taken_up": {}, "left_after_its_purge": {"O*": 17, "Si*": 13, "N*": 1.4}, "change_in_solids": {}}, {"dose": "SiH3N(CH3)2", "gases_given_off_less_taken_up": {"H2(g)": 0.035, "SiH3N(CH3)2(g)": -0.018, "CH3NCH2(g)": 0.017, "N2(g)": 0.0063}, "left_after_its_purge": {"O*": 17, "Si*": 13, "N*": 1.4}, "change_in_solids": {}}], "atoms_still_piling_up_in_each_cycle": {"Si": 0.018}}, "simulated_window_up_to_400_°C": {"rev-vdW-DF2": "none", "r²SCAN+rVV10": "none", "optB88-vdW": "none", "RPBE": "none", "agreement": "No functional has one.", "rev-vdW-DF2, if every adsorbate crowds every other": "none"}}